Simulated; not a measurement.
{"series": "Sc(CH3C(O)CHC(CH2)O)(acac)2* (acac is acetylacetonate, C5H7O2), on the clean faces of conductors", "what_changes": "the face", "about": "These values are gathered from the members' own records, and the series may have further members that aren't given here. A pair of members is compared in the methods that have both. The methods disagree on it if two put it in opposite orders, each by more than any stated margin, and it's otherwise too close to tell if one is within that margin. Signs are counted likewise. A percentage is null where the mean size is within the margin. Agreement between methods doesn't show that they're right.", "quantities": [{"quantity": "the energy of Sc(solid) + 15 CH4(g) + 6 H2O(g) → Sc(CH3C(O)CHC(CH2)O)(acac)2* + 26 H2(g), in eV", "methods_and_checks": ["Plane-wave PAW DFT. rev-vdW-DF2 made the structures and vibrations, from starts that learned potentials proposed, and r²SCAN+rVV10, optB88-vdW and RPBE are single points on those structures. optB88-vdW is close kin to rev-vdW-DF2, so their agreement shows little, and RPBE has no dispersion, so it binds large fragments too weakly. A star marks what is adsorbed. Each fragment is alone in its cell on a clean face, where a film that grows is crowded and rough. Energies are electronic, with no zero-point energy unless they say so. Against 9 binding energies of H, O and small molecules on Ru, Rh and Ir, derived from measurements, the mean absolute error was 0.33 eV (29% of the mean size) in rev-vdW-DF2, 0.49 (43%) in r²SCAN+rVV10, 0.33 (29%) in optB88-vdW and 0.29 (25%) in RPBE. In rev-vdW-DF2, all of them were too strong. RPBE's error is mostly that of NH₃ and two alkanes, which it binds too weakly or not at all. In rev-vdW-DF2, 7 differences between them of over 0.2 eV (0.61 on average) were 25% off, and 100% had the right sign. So rev-vdW-DF2 missed our pass mark (0.2 eV and 25%, with differences under 50% off and 85% right in sign). Trends between faces are barely tested. No measured case had a halogen, a precursor or a large ligand, or was on Mo or a compound. In all 26 whole reactions that were checked against tabulated enthalpies (of metal halides, carbonyls and RuO₄), all four methods put the way from the gaseous precursor to the film too far uphill, by a mean 1.6 to 1.9 eV a molecule (47% to 57% of the mean size). Their spread doesn't show this error, and how it's shared among the steps is unknown."], "members": [{"member": "Al₃Sc(111)", "rev-vdW-DF2": 7.4, "r²SCAN+rVV10": 9.06, "optB88-vdW": 6.56, "RPBE": 14.3}, {"member": "ScSi(010)", "rev-vdW-DF2": 4.7, "r²SCAN+rVV10": 6.24, "optB88-vdW": 3.58, "RPBE": 10.87}], "agreement": {"margin": 0.05, "all methods but RPBE": {"on_each_member's_sign": {"agree": 2, "disagree": 0}, "on_each_pair's_order": {"agree": 1, "disagree": 0}}, "all methods": {"on_each_member's_sign": {"agree": 2, "disagree": 0}, "on_each_pair's_order": {"agree": 1, "disagree": 0}}, "r²SCAN+rVV10 against rev-vdW-DF2": {"on_each_member's_sign": {"agree": 2, "disagree": 0}, "on_each_pair's_order": {"agree": 1, "disagree": 0}, "mean_difference": 1.6, "mean_absolute_difference_as_percent_of_the_mean_size": 26.4, "mean_absolute_difference_in_changes_between_members_as_percent_of_their_mean_size": 4.4}, "optB88-vdW against rev-vdW-DF2": {"on_each_member's_sign": {"agree": 2, "disagree": 0}, "on_each_pair's_order": {"agree": 1, "disagree": 0}, "mean_difference": -0.98, "mean_absolute_difference_as_percent_of_the_mean_size": 16.2, "mean_absolute_difference_in_changes_between_members_as_percent_of_their_mean_size": 10.4}, "RPBE against rev-vdW-DF2": {"on_each_member's_sign": {"agree": 2, "disagree": 0}, "on_each_pair's_order": {"agree": 1, "disagree": 0}, "mean_difference": 6.54, "mean_absolute_difference_as_percent_of_the_mean_size": 108.0, "mean_absolute_difference_in_changes_between_members_as_percent_of_their_mean_size": 27.0}}}]}